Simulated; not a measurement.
{"film": "W", "face": "W(110)", "precursor": "W(CH3)6", "co_reactants": ["O3"], "about": "A calculated cycle of thermal atomic layer deposition (ALD), in growth on one face of the film itself, so it says nothing of nucleation on another material. Its values are calculated, and use a measurement only where they say so. The precursor and the process may never have been tried, and volatility wasn't calculated. * marks an adsorbed species, (g) a gas and (s) a solid. Formulas show which atoms are joined, and no multiple bonds.", "caveat": "In rev-vdW-DF2's tests of this slab with Cl, CO and an adatom, a finer k-mesh than the energies' moved an energy of adsorption by up to 0.04 eV (2.1%), a wider cell (where the site was the same) by 0.010 eV (0.5%), and more held layers by 0.02 eV (0.8%), where the percentages are of those energies' mean size.", "series": ["Thermal ALD on W(110) with O3, in which the metal's precursor changes", "Thermal ALD on W(110) from W(CH3)6, in which the co-reactant changes", "Thermal ALD from W(CH3)6 and O3, in which the film or its face changes"], "conditions": "W(CH3)6 at 10 Pa for 2 s, then O3 at 100 Pa for 10 s, each followed by 5 s in vacuum.", "method": {"slab": "The slab was cut from the crystal at rev-vdW-DF2's lattice (a = 3.172 Å), and is 6.7 Å thick, with its lowest 50% of atoms held.", "dft": "Plane-wave PAW DFT in our DFT code. Each adsorbed fragment and each step was calculated alone on a slab about 11 to 14 Å wide. Learned potentials proposed poses and paths, and rev-vdW-DF2 gave the structures and the adsorbates' harmonic vibrations. r²SCAN+rVV10, optB88-vdW and RPBE are single points on those. optB88-vdW is close kin to rev-vdW-DF2, so their agreement shows little. RPBE has no dispersion, and can leave a molecule unbound on those structures, which acts as a false barrier to its landing, so its kinetics means little for bulky precursors.", "network": "The steps were listed by rule: the loss of each ligand, the scissions of small fragments, chosen transfers of H and of ligands, and the ways to volatile products. A step outside that list may be faster. A metal complex or silane that any of our cycles doses is taken only in the pose in which it lands, even where a step makes it on the face. Some have a form that is lower by 0.2 to about 2 eV, so such a step can be far too slow. No step here joins C* to C2*, which can matter. ", "rates": "Harmonic transition-state theory, on the adsorbates' own modes less a saddle's lowest, with those under 50 cm⁻¹ raised to that, and ideal gases with their full entropy. There's no tunnelling, and equivalent paths count once. Diffusion and a molecule's landing in its adsorbed state are assumed to have no barrier. An atom joins or leaves a solid, with no barrier, as a bare adatom. On a flat face a lone one usually lies well above the solid, so the last ligand may leave more easily at a real step or island. A metal atom can also do so with one of the face's O, as at a kink, and in a further run with one halogen. Either can give etching, which may or may not be real. Where DFT's layers of a compound film's own elements, or of Al or Zn, gather into islands, atoms also pass straight between those and the solids, which can speed etching as well as growth, though a step's values are a lone adatom's. Other atoms first have to leave theirs.", "simulation": "Our own mean-field rate equations, with 15 sites a nm² and nothing fitted to measurements, ran from the clean face for up to 100 cycles. Residues can go on building up for thousands, so even a growth that isn't marked as still changing may later fall, or stop. By-products never return, one with a metal, Si or B but no C or H leaves no faster than its vapour pressure in that functional allows (where it isn't also a reactant, and the calculated solids and 100 Pa of O2 can make it up; RPBE's is often many powers of ten above the others', and can give false etching), and the face keeps its structure. In a cycle, residues stay on top and block the face, and a solid that their chemical potentials favour is only noted. The precursor was also run by itself, on the steps that all its cycles on this face share, and once more with its metal's carbides, nitrides, oxides and phosphides free to grow and one atomic layer of the film within reach. Any carbon of its own can also become graphite, with no barrier, in a third such run, and in no other. In those three its own O, and its N except on a nitride, are crowded as its other fragments are. No other solid has a surface of its own, so the model can miss the growth of an oxide that ends a real window. The cycles ended sooner only where they repeated exactly, or were very slow to integrate. Any others are marked as still changing if their deposit varied by over 5% plus 0.005 atoms a nm² in the last 30, unless they swing. A swing's mean can depend on the time steps. Bare foreign adatoms that are under 1e-20 a site name no solid, unless the face also holds islands of them, or bare carbon chains.", "crowding": "A fragment's binding weakens as in DFT's layers of it, or of one with the same two or more atoms other than H, and steeply beyond the densest, which a small cell can make too sharp for a large ligand. Any other, and NH3, is raised by the layer's spreading pressure times its van der Waals footprint, and if it's volatile by at most its binding. Any attraction in DFT's layers is left out, unless single atoms gather into islands. A gas with a calculated vapour pressure counts as volatile above 1e-4 Pa, a sharp switch that can itself start or stop the growth. Only this cycle's own layers lend their curves, so another cycle on this face may crowd the same fragment differently. A molecule that may lie on top of the layer takes almost no room, so one that evaporates slowly can pile up past a layer. A metal complex's saddle is raised as its reactants are, and any other by the mean of its two sides. There are no hydrogen bonds between unlike species, so NH3 and H2O are hindered too much. In 5678 of our rev-vdW-DF2 calculations of a fragment or a saddle in a layer of another, made after this rule was chosen, the mean rise was 0.52 eV, and 0.80 eV by this rule, whose mean error was 0.50 eV (77% of the rises' mean size). 40% of those layers were of O, CO, Cl or F, and 75% on pure metals. A full layer can jam, since a step's products need their whole size in it, which can give a false lack of growth. Growth can be very sensitive to those sizes: making one residue 7% smaller cut one cycle's a hundredfold, and giving fragments that differ only in H their own sizes, in place of one, moved some onsets by over 200 K, in several functionals alike. The model also assumes that H crowds only H, that bare metal atoms crowd only each other, that a co-reactant's own O, N, halogen, Si, B, Al or Zn species crowd only each other (but for O beside a halide or oxide precursor), and that all the rest crowd each other. In DFT's layers those groups do crowd each other. The assumption stands in for a real layer's defects and for reactions on top of it, so the groups' amounts can add up to more than a real face holds. One further run has a single group."}, "checks_against_measurements": ["This model missed our pass mark against published processes (70% of each outcome right, and temperatures within 50 K, better than guessing their median and 75% in order). So did an earlier version, whose cases guided its changes. It ran at its own doses, on flat faces, and is fitted to no case, but wasn't built blind to any. Growth counted, self-limited or not, at any temperature that the paper tried, unless one foreign solid stayed favoured. The figures are rev-vdW-DF2's. Its new cases are too few for a pass. Of 6 processes that grew the metal, it grew it in 3, but all of those are just old cases with one more dose. In 6 that grew an oxide or a nitride, it grew no metal, but nothing else either. For 7 precursors, its temperatures of decomposition were a mean 219 K from the published ones (42% of the absolute temperature; +162 K with its sign), or 120 K (23%; +40 K) if their carbon can become graphite, against 85 K for guessing their median. Many of the published ones are only upper bounds, and one is disputed. On the old cases, which are no test of the changes, it grew the metal in 19 of the 24 that did (RPBE in 4, and rev-vdW-DF2 in 2 if every adsorbate crowds every other), and wrongly in 3 of the 11 that didn't. It was off by 78 K (16%; +58 K) in 18 lowest reported temperatures of growth, against 47 K for guessing, and by 267 K (50%; +255 K) in 8 of decomposition, or 126 K (24%; +37 K) with graphite, against 86 K. Temperatures outside 50 to 650 °C count as those ends, and without graphite 9 of the 15 precursors didn't decompose below 650 °C. Most of the processes that grew the metal burn the ligands of Ru, Rh or Ir, and none confirms the model's growth from a chloride, or of a silicide or an aluminide.", "The model also missed our pass mark on published processes for Co, Cu, Ni, Pt, W and four nitrides, with no silicide or aluminide among them. They were listed beforehand, but the model was then changed after runs on closely related cycles, and a few weren't calculated. In rev-vdW-DF2 it grew the metal in 13 of 15 that did (7 if every adsorbate crowds every other, and 4 in RPBE), though two of those were only a Cu precursor's own decomposition. The count stayed at 13 until more of nitrogen's steps were added, which made it 14, but that came after these results had been seen, so the gain is no test. It grew the metal in just 2 of 12 more that had been set aside as poorer tests. It grew a conducting nitride in 2 of 10 that did, and only from 450 °C. Of 28 that gave an oxide, another nitride or nothing, it wrongly grew the conductor in 11 (4 with that crowding), and nothing in 14. With O₂ or O₃ as the only co-reactant, all 12 processes of Co, Cu, Ni and W really gave oxides, but it gave the metal in 7. It was off by a mean 122 K (23% of the absolute temperature; +89 K with its sign) in 11 lowest reported temperatures of growth, most of all on the nitrides, against 79 K for guessing their median. In 11 temperatures of decomposition, many only bounds and none on Cu or Ni, it was off by 264 K (51%; +264 K), or 135 K (26%; +84 K) with graphite, against 66 K. Those figures count as 650 °C the 2 that didn't grow below that, and the 7 that didn't decompose (1 with graphite).", "Against the tabulated enthalpies of 26 whole reactions of 12 precursors (halides, carbonyls and RuO₄), for each molecule of precursor, the mean absolute error was 1.57 eV (47% of the mean size) in rev-vdW-DF2, 1.59 (47%) in r²SCAN+rVV10, 1.94 (57%) in optB88-vdW and 1.76 (52%) in RPBE. Every one was too far uphill in every method, so the methods' spread doesn't show this error. VASP repeated three of them in all but RPBE, and was a further 0.05 to 0.36 eV uphill (2% to 13% of the error). In rev-vdW-DF2, 93 differences between them of over 0.3 eV (5.1 on average) were 15% off, and 95% had the right sign. So rev-vdW-DF2 missed our pass mark (0.5 eV and 15%). For 3 that burn two precursors' ligands, the mean absolute error was 5.53 eV (8.9% of the mean size) in rev-vdW-DF2, 4.46 (7.1%) in r²SCAN+rVV10, 5.67 (9.1%) in optB88-vdW and 4.88 (7.8%) in RPBE. So rev-vdW-DF2 missed our pass mark (the same).", "Against 15 barriers of small molecules on Ru, Rh, Ir and NiAl, derived from measurements (three are those of functionals that match molecular beams, one of them RPBE), the mean absolute error was 0.41 eV (46% of the mean size) in rev-vdW-DF2, 0.50 (55%) in r²SCAN+rVV10, 0.35 (39%) in optB88-vdW and 0.16 (18%) in RPBE. On average rev-vdW-DF2 put the 7 from the gas 0.56 eV (77%) too low, the 5 splittings on the surface 0.29 eV (31%) too low and the 3 recombinations 0.28 eV (22%) too high. In rev-vdW-DF2, 29 differences between them of over 0.2 eV (0.87 on average) were 58% off, and 86% had the right sign. So rev-vdW-DF2 missed our pass mark (0.2 eV and 25%, with differences under 50% off and 85% right in sign). RPBE met it. Trends between faces are barely tested. No measured case had a halogen, a precursor or a large ligand, or was on Mo or a silicide.", "Against 9 binding energies of H, O and small molecules on Ru, Rh and Ir, derived from measurements, the mean absolute error was 0.33 eV (29% of the mean size) in rev-vdW-DF2, 0.49 (43%) in r²SCAN+rVV10, 0.33 (29%) in optB88-vdW and 0.29 (25%) in RPBE. In rev-vdW-DF2, all of them were too strong. RPBE's error is mostly that of NH₃ and two alkanes, which it binds too weakly or not at all. In rev-vdW-DF2, 7 differences between them of over 0.2 eV (0.61 on average) were 25% off, and 100% had the right sign. So rev-vdW-DF2 missed our pass mark (0.2 eV and 25%, with differences under 50% off and 85% right in sign). Trends between faces are barely tested. No measured case had a halogen, a precursor or a large ligand, or was on Mo or a compound."], "this_network": {"fragments": 50, "steps": {"with a saddle": 93, "with no saddle on their lowest proposed path": 1, "with an estimated top": 3, "dropped, since a fragment of theirs falls apart by itself": 1}, "layers": 10}, "how_steps_are_given": "Each functional's list is the reaction energy and the barrier (electronic, in eV), and log10 of the rate constant per second at 200, 300 and 400 °C. All are for the bare face, and count from reactants that lie apart, so crowding changes them. A rate is the constant times each reactant's coverage, and a landing's is for one site at its dose's pressure. The bonds and the prefactor are rev-vdW-DF2's, and the prefactor goes with the electronic barrier at 300 °C. The lists of fastest steps rank only scissions, chosen transfers and desorption, and not additions or most other reverse steps, which may be faster.", "cycle": {"simulation": "rev-vdW-DF2's at 300 °C", "outcome": "self-limited growth", "its last cycle's balance for each W atom, to two figures, without traces but with side reactions, which an endless supply of gas can make huge": "W(CH3)6(g) + 5.8e+06 O3(g) → W(s) + 6 CO2(g) + 9 H2(g) + 8.7e+06 O2(g)", "route": "One closed route along that cycle's net flows, for one unit of W. Others run beside it, so its net reaction needn't be the balance.", "net": {"reaction": "W(CH3)6(g) + 12 O3(g) → W(s) + 6 CO2(g) + 9 H2(g) + 12 O2(g)", "electronic energy, and free energy at 200, 300 and 400 °C with each gas at 1 bar, in eV": {"rev-vdW-DF2": [-40.19, -49.91, -51.67, -53.43], "r²SCAN+rVV10": [-45.02, -54.74, -56.5, -58.26], "optB88-vdW": [-40.76, -50.47, -52.24, -53.99], "RPBE": [-41.78, -51.5, -53.27, -55.02]}, "agreement": "The functionals agree on the sign at 300 °C, where they differ by up to 4.83 eV, or 9% of its mean size.", "by_other_methods": {"about": "Enthalpy at 298 K, partly from measurement. The gases and the solid's free atoms are in each method, in Gaussians, with rev-vdW-DF2's vibrations. The atoms condense by their elements' measured enthalpies of sublimation (CRC Handbook, 2000), and a compound forms from its elements in rev-vdW-DF2. It has no spin–orbit coupling, whose lowering of a heavy atom would put deposition further downhill. No rate or simulation uses it. Against the tabulated enthalpies of 12 reductions of gaseous halides and oxides by H₂, the mean absolute error was 0.46 eV (20% of the mean size) in ωB97M-V, 0.55 (23%) in ωB97M(2) and 0.35 (15%) in CCSD(T). So ωB97M-V missed our pass mark (0.5 eV and 15%). On the 26 reactions by which the slabs' methods were checked, the mean absolute error was 0.72 eV (21% of the mean size) in ωB97M-V, 0.85 (25%) in ωB97M(2) and 0.32 (9.4%) in CCSD(T). On the 3 that burn ligands, the mean absolute error was 1.68 eV (2.7% of the mean size) in ωB97M-V, 1.68 (2.7%) in ωB97M(2) and 0.32 (2.1%) in CCSD(T) (on the 1 that gave a value). No scored case had Rh or Ir.", "enthalpy_at_25_°C_eV": {"CCSD(T)": -45.66, "ωB97M-V": -49.2, "ωB97M(2)": -48.5}}}, "doses": [{"dose": "W(CH3)6", "sum": "W(CH3)6(g) → W(s) + 9 H2(g) + 3 C2*", "steps": [{"step": "W(CH3)6(g) → W(CH3)6*", "rev-vdW-DF2": [-0.84, 0.0, 3.7, 3.6, 3.6], "r²SCAN+rVV10": [-1.05, 0.0, 3.7, 3.6, 3.6], "optB88-vdW": [-0.88, 0.0, 3.7, 3.6, 3.6], "RPBE": [0.32, 0.32, -3.2, -2.5, -2.0]}, {"step": "W(CH3)6* → W(CH3)5* + CH3*", "rev-vdW-DF2": [-4.26, 0.04, 11.7, 11.7, 11.8], "r²SCAN+rVV10": [-4.71, 0.02, 12.0, 12.0, 12.0], "optB88-vdW": [-3.77, 0.09, 11.2, 11.3, 11.4], "RPBE": [-3.08, 0.17, 10.4, 10.6, 10.8], "bonds_at_the_saddle": "W–C 2.31 Å", "log10_prefactor": 12.1}, {"step": "W(CH3)5* → W(CH3)4* + CH3*", "note": "Its lowest proposed path had no saddle. Any further barrier is the height of a pose on that path over the lowest one.", "rev-vdW-DF2": [-0.69, 0.07, 12.4, 12.5, 12.6], "r²SCAN+rVV10": [-0.83, 0.05, 12.6, 12.6, 12.7], "optB88-vdW": [-0.68, 0.04, 12.6, 12.7, 12.7], "RPBE": [-0.68, 0.0, 13.0, 13.0, 13.0], "log10_prefactor": 13.1}, {"step": "W(CH3)4* → W(CH3)3* + CH3*", "rev-vdW-DF2": [-0.65, 0.05, 12.5, 12.6, 12.7], "r²SCAN+rVV10": [-0.73, 0.03, 12.7, 12.8, 12.8], "optB88-vdW": [-0.64, 0.06, 12.5, 12.5, 12.6], "RPBE": [-0.88, 0.04, 12.6, 12.7, 12.7], "bonds_at_the_saddle": "W–C 2.95 Å", "log10_prefactor": 13.0}, {"step": "W(CH3)3* → W(CH3)2* + CH3*", "rev-vdW-DF2": [-0.95, 0.19, 10.7, 11.0, 11.3], "r²SCAN+rVV10": [-1.1, 0.2, 10.6, 10.9, 11.2], "optB88-vdW": [-0.83, 0.18, 10.8, 11.1, 11.4], "RPBE": [-0.74, 0.22, 10.4, 10.8, 11.1], "bonds_at_the_saddle": "W–C 2.71 Å", "log10_prefactor": 12.7}, {"step": "W(CH3)2* → W(CH2)(CH3)* + H*", "rev-vdW-DF2": [-0.2, 0.4, 10.0, 10.6, 11.0], "r²SCAN+rVV10": [-0.32, 0.43, 9.7, 10.3, 10.8], "optB88-vdW": [-0.07, 0.43, 9.7, 10.3, 10.8], "RPBE": [-0.02, 0.44, 9.6, 10.2, 10.7], "bonds_at_the_saddle": "C–H 1.62 Å", "log10_prefactor": 14.1}, {"step": "W(CH2)(CH3)* → W(CH3)* + CH2*", "rev-vdW-DF2": [0.05, 0.59, 8.0, 9.2, 10.0], "r²SCAN+rVV10": [0.03, 0.58, 8.1, 9.3, 10.1], "optB88-vdW": [-0.04, 0.51, 8.9, 9.9, 10.6], "RPBE": [-0.25, 0.35, 10.6, 11.3, 11.8], "bonds_at_the_saddle": "W–C 2.98 Å", "log10_prefactor": 14.4}, {"step": "W(CH3)* → W(CH2)* + H*", "rev-vdW-DF2": [-0.41, 0.39, 8.5, 9.0, 9.4], "r²SCAN+rVV10": [-0.53, 0.47, 7.7, 8.3, 8.8], "optB88-vdW": [-0.24, 0.49, 7.5, 8.1, 8.6], "RPBE": [0.02, 0.7, 5.2, 6.3, 7.1], "bonds_at_the_saddle": "C–H 1.56 Å", "log10_prefactor": 12.5}, {"step": "W(CH2)* → W* + CH2*", "rev-vdW-DF2": [-0.39, 0.22, 10.5, 10.8, 11.1], "r²SCAN+rVV10": [-0.41, 0.2, 10.6, 11.0, 11.2], "optB88-vdW": [-0.41, 0.21, 10.5, 10.9, 11.2], "RPBE": [-0.43, 0.22, 10.4, 10.8, 11.1], "bonds_at_the_saddle": "W–C 3.13 Å", "log10_prefactor": 12.8}, {"step": "CH3* → CH2* + H*", "times": "4", "rev-vdW-DF2": [-0.43, 0.58, 8.4, 9.3, 10.0], "r²SCAN+rVV10": [-0.52, 0.62, 8.0, 8.9, 9.6], "optB88-vdW": [-0.39, 0.6, 8.1, 9.1, 9.7], "RPBE": [-0.39, 0.62, 8.0, 9.0, 9.7], "bonds_at_the_saddle": "C–H 1.69 Å", "log10_prefactor": 14.4}, {"step": "CH2* → CH* + H*", "times": "6", "rev-vdW-DF2": [-0.88, 0.18, 11.9, 12.1, 12.2], "r²SCAN+rVV10": [-1.08, 0.09, 12.8, 12.9, 12.9], "optB88-vdW": [-0.86, 0.22, 11.4, 11.7, 11.9], "RPBE": [-0.92, 0.15, 12.2, 12.3, 12.5], "bonds_at_the_saddle": "C–H 1.46 Å", "log10_prefactor": 13.7}, {"step": "CH* → C* + H*", "times": "6", "rev-vdW-DF2": [0.11, 1.28, 0.6, 2.8, 4.4], "r²SCAN+rVV10": [0.01, 1.27, 0.7, 2.9, 4.4], "optB88-vdW": [0.17, 1.33, 0.1, 2.3, 4.0], "RPBE": [0.25, 1.32, 0.2, 2.5, 4.1], "bonds_at_the_saddle": "C–H 1.58 Å", "log10_prefactor": 14.1}, {"step": "2 C* → C2*", "times": "3", "rev-vdW-DF2": [-0.17, 1.71, -4.8, -1.7, 0.5], "r²SCAN+rVV10": [-0.07, 1.87, -6.5, -3.1, -0.7], "optB88-vdW": [-0.24, 1.65, -4.1, -1.1, 1.0], "RPBE": [-0.37, 1.5, -2.5, 0.2, 2.2], "bonds_at_the_saddle": "C–C 2.04 Å", "log10_prefactor": 13.4}, {"step": "2 H* → H2*", "times": "9", "rev-vdW-DF2": [1.03, 1.07, 2.5, 4.6, 6.0], "r²SCAN+rVV10": [1.21, 1.23, 0.6, 3.0, 4.8], "optB88-vdW": [1.0, 1.05, 2.8, 4.7, 6.1], "RPBE": [1.01, 1.06, 2.7, 4.7, 6.1], "bonds_at_the_saddle": "H–H 1.05 Å", "log10_prefactor": 14.0}, {"step": "H2* → H2(g)", "times": "9", "rev-vdW-DF2": [0.43, 0.43, 10.3, 11.0, 11.5], "r²SCAN+rVV10": [0.58, 0.58, 8.8, 9.7, 10.4], "optB88-vdW": [0.37, 0.37, 11.0, 11.5, 11.9], "RPBE": [0.25, 0.25, 12.2, 12.6, 12.8], "log10_prefactor": 14.8}, {"step": "W* → W(s)", "reaction_energy_eV": {"rev-vdW-DF2": -1.3, "r²SCAN+rVV10": -1.36, "optB88-vdW": -1.22, "RPBE": -1.2}}]}, {"dose": "O3", "sum": "12 O3(g) + 3 C2* → 6 CO2(g) + 12 O2(g)", "steps": [{"step": "O3(g) → O2* + O*", "times": "12", "note": "No minimum was found for O3*, whose pieces stand for it.", "rev-vdW-DF2": [-7.22, 0.0, 5.1, 5.0, 5.0], "r²SCAN+rVV10": [-7.71, 0.0, 5.1, 5.0, 5.0], "optB88-vdW": [-7.33, 0.0, 5.1, 5.0, 5.0], "RPBE": [-6.45, 0.0, 5.1, 5.0, 5.0]}, {"step": "C2* + O* → CCO*", "times": "3", "rev-vdW-DF2": [2.29, 2.89, -17.4, -12.1, -8.3], "r²SCAN+rVV10": [2.57, 3.2, -20.7, -14.8, -10.6], "optB88-vdW": [2.31, 2.9, -17.4, -12.1, -8.3], "RPBE": [2.12, 2.87, -17.2, -11.9, -8.1], "bonds_at_the_saddle": "C–O 1.58 Å", "log10_prefactor": 13.4}, {"step": "CCO* → CO* + C*", "times": "3", "rev-vdW-DF2": [-0.27, 0.83, 4.9, 6.5, 7.6], "r²SCAN+rVV10": [-0.43, 0.89, 4.3, 6.0, 7.1], "optB88-vdW": [-0.26, 0.77, 5.6, 7.0, 8.0], "RPBE": [-0.22, 0.62, 7.2, 8.3, 9.2], "bonds_at_the_saddle": "C–C 1.76 Å", "log10_prefactor": 13.8}, {"step": "O2* → O2(g)", "times": "12", "rev-vdW-DF2": [1.62, 1.62, -0.9, 2.0, 4.0], "r²SCAN+rVV10": [1.41, 1.41, 1.3, 3.8, 5.5], "optB88-vdW": [1.65, 1.65, -1.2, 1.7, 3.7], "RPBE": [1.17, 1.17, 3.9, 5.9, 7.3], "log10_prefactor": 16.2}, {"step": "C* + O* → CO*", "times": "3", "rev-vdW-DF2": [1.85, 2.49, -13.0, -8.4, -5.2], "r²SCAN+rVV10": [2.06, 2.76, -15.9, -10.8, -7.2], "optB88-vdW": [1.81, 2.45, -12.6, -8.0, -4.9], "RPBE": [1.53, 2.36, -11.6, -7.2, -4.2], "bonds_at_the_saddle": "C–O 1.88 Å", "log10_prefactor": 13.5}, {"step": "CO* + O* → CO2*", "times": "6", "rev-vdW-DF2": [1.52, 1.69, -5.3, -2.2, 0.0], "r²SCAN+rVV10": [1.7, 1.89, -7.4, -3.9, -1.4], "optB88-vdW": [1.53, 1.68, -5.2, -2.1, 0.1], "RPBE": [1.56, 1.71, -5.5, -2.4, -0.1], "bonds_at_the_saddle": "C–O 1.69 Å", "log10_prefactor": 12.7}, {"step": "CO2* → CO2(g)", "times": "6", "rev-vdW-DF2": [1.63, 1.63, -0.7, 2.3, 4.4], "r²SCAN+rVV10": [1.89, 1.89, -3.5, 0.0, 2.4], "optB88-vdW": [1.58, 1.58, -0.2, 2.7, 4.7], "RPBE": [0.7, 0.7, 9.2, 10.4, 11.3], "log10_prefactor": 16.6}]}]}, "competing_reactions": {"fastest_steps_of_each_reactant_and_ligand": {"W(CH3)6*": [{"step": "W(CH3)6* → W(CH3)5* + CH3*", "values": "as above"}, {"step": "W(CH3)6* → W(CH2)(CH3)5* + H*", "rev-vdW-DF2": [-3.23, 0.41, 9.3, 9.9, 10.2], "r²SCAN+rVV10": [-3.65, 0.43, 9.1, 9.7, 10.1], "optB88-vdW": [-2.73, 0.47, 8.7, 9.3, 9.8], "RPBE": [-1.92, 0.58, 7.5, 8.3, 9.0], "bonds_at_the_saddle": "C–H 1.49 Å", "log10_prefactor": 13.5}, {"step": "W(CH3)6* + H* → W(CH3)5* + CH4*", "note": "Its top isn't a converged saddle, but is held where a learned potential's was. In DFT further bonds parted beyond its top.", "rev-vdW-DF2": [-3.4, 0.3, 9.3, 9.8, 10.2], "r²SCAN+rVV10": [-3.56, 0.31, 9.2, 9.7, 10.1], "optB88-vdW": [-3.08, 0.32, 9.1, 9.7, 10.1], "RPBE": [-2.66, 0.39, 8.3, 9.0, 9.5], "log10_prefactor": 12.5}, {"step": "W(CH3)6* → W(CH3)6(g)", "rev-vdW-DF2": [0.84, 0.84, 7.5, 9.0, 10.0], "r²SCAN+rVV10": [1.05, 1.05, 5.2, 7.1, 8.4], "optB88-vdW": [0.88, 0.88, 7.1, 8.7, 9.7], "RPBE": [-0.32, 0.0, 13.0, 13.1, 13.1], "log10_prefactor": 16.4}], "CH3*": [{"step": "CH3* → CH2* + H*", "values": "as above"}, {"step": "CH3* + O* → CH2* + OH*", "rev-vdW-DF2": [0.86, 1.4, -0.7, 1.7, 3.4], "r²SCAN+rVV10": [0.89, 1.47, -1.5, 1.0, 2.8], "optB88-vdW": [0.88, 1.46, -1.4, 1.1, 2.9], "RPBE": [0.9, 1.45, -1.3, 1.2, 3.0], "bonds_at_the_saddle": "C–H 1.59 Å, H–O 1.21 Å", "log10_prefactor": 14.0}, {"step": "CH3* → CH3(g)", "rev-vdW-DF2": [2.71, 2.71, -11.5, -6.5, -3.1], "r²SCAN+rVV10": [2.76, 2.76, -11.9, -6.9, -3.4], "optB88-vdW": [2.58, 2.58, -10.0, -5.3, -2.1], "RPBE": [2.09, 2.09, -4.8, -1.1, 1.5], "log10_prefactor": 17.3}]}, "the_precursor_alone": {"about": "One dose and purge of the precursor on the clean face at 400 °C, in rev-vdW-DF2's simulation.", "gases_given_off_less_taken_up_per_nm2": {"H2(g)": 21, "W(CH3)6(g)": -2.3, "CH4(g)": 0.006}, "left_on_each_nm2": {"C2*": 7.0}, "one_of_its_routes": "W(CH3)6(g) → W(s) + 9 H2(g) + 3 C2*", "steps": [{"step": "W(CH3)6(g) → W(CH3)6*", "values": "as above"}, {"step": "W(CH3)6* → W(CH3)5* + CH3*", "values": "as above"}, {"step": "W(CH3)5* → W(CH3)4* + CH3*", "values": "as above"}, {"step": "W(CH3)4* → W(CH3)3* + CH3*", "values": "as above"}, {"step": "W(CH3)3* → W(CH3)2* + CH3*", "values": "as above"}, {"step": "W(CH3)2* → W(CH2)(CH3)* + H*", "values": "as above"}, {"step": "W(CH2)(CH3)* → W(CH3)* + CH2*", "values": "as above"}, {"step": "W(CH3)* → W(CH2)* + H*", "values": "as above"}, {"step": "W(CH2)* → W* + CH2*", "values": "as above"}, {"step": "CH3* → CH2* + H*", "times": "4", "values": "as above"}, {"step": "CH2* → CH* + H*", "times": "6", "values": "as above"}, {"step": "CH* → C* + H*", "times": "6", "values": "as above"}, {"step": "2 C* → C2*", "times": "3", "values": "as above"}, {"step": "2 H* → H2*", "times": "9", "values": "as above"}, {"step": "H2* → H2(g)", "times": "9", "values": "as above"}, {"step": "W* → W(s)", "values": "as above"}]}, "by_thermodynamics": {"about": "Each reactant's most favourable overall reaction by itself or with the film, whatever its rate, among the calculated solids and this network's gases, by rev-vdW-DF2's free energy at 300 °C.", "W(CH3)6": {"reaction": "5 W(s) + W(CH3)6(g) → 6 WC(s) + 9 H2(g)", "electronic energy, and free energy at 200, 300 and 400 °C with each gas at 1 bar, in eV": {"rev-vdW-DF2": [-3.92, -9.65, -10.49, -11.33], "r²SCAN+rVV10": [-2.99, -8.71, -9.55, -10.39], "optB88-vdW": [-3.48, -9.2, -10.04, -10.88], "RPBE": [-1.57, -7.3, -8.13, -8.98]}, "agreement": "The functionals agree on the sign at 300 °C, where they differ by up to 2.36 eV, or 25% of its mean size."}, "O3": {"reaction": "1.085 W(s) + O3(g) → 0.06383 W17O47(s)", "electronic energy, and free energy at 200, 300 and 400 °C with each gas at 1 bar, in eV": {"rev-vdW-DF2": [-10.59, -9.59, -9.39, -9.2], "r²SCAN+rVV10": [-11.29, -10.28, -10.08, -9.89], "optB88-vdW": [-11.06, -10.06, -9.86, -9.67], "RPBE": [-9.61, -8.6, -8.4, -8.21]}, "agreement": "The functionals agree on the sign at 300 °C, where they differ by up to 1.68 eV, or 18% of its mean size."}}, "decomposition_in_the_gas": {"method": "Single points in Gaussian bases in our DFT code, on PBE0-D3(BJ) structures, for the single steps that a search with the learned potential OrbMol-v2 found likeliest. Saddles have transition-state theory's rates, and bonds that break without one a ceiling, from rejoining at every collision. The rates are for 10 Pa of the vapour in 100 Pa of N2, and are forward ones alone, so less is lost where the products rejoin. Surfaces, chains and routes of several steps aren't counted, and can be far faster. Against 5 measured rates of silanes' and aluminium alkyls' eliminations at high pressure, the rates were off by a mean factor of 18.1 in ωB97M-V, 19.8 in PBE0-D3(BJ) and 86.0 in r²SCAN-D4. As free-energy barriers, in ωB97M-V, 8 differences between them of over 0.2 eV (0.68 on average) were 29% off, and 100% had the right sign. So ωB97M-V missed our pass mark (tenfold, with differences under 50% off and 85% right in sign). No transition metal's rate was checked, nor the slowing at low pressure. These rates aren't in the simulation.", "W(CH3)6": {"fastest_at_400_°C": "W(CH3)6 → W(CH3)5 + CH3", "log10 of a ceiling on the calculated channels' forward rate per second at 200, 300 and 400 °C": {"ωB97M-V": [3.1, 5.5, 6.3], "PBE0-D3(BJ)": [3.7, 5.7, 6.4], "r²SCAN-D4": [4.3, 5.9, 6.5], "ωB97M(2)": [1.8, 4.8, 6.1], "CCSD(T)": [2.6, 5.3, 6.2]}}, "O3": {"fastest_at_400_°C": "O3 → O2 + O", "log10 of a ceiling on the calculated channels' forward rate per second at 200, 300 and 400 °C": {"ωB97M-V": [0.5, 1.8, 2.7], "PBE0-D3(BJ)": [0.5, 1.8, 2.7], "r²SCAN-D4": [-1.4, 0.2, 1.4], "ωB97M(2)": [0.3, 1.6, 2.5], "CCSD(T)": [-1.6, 0.1, 1.3]}}}}, "simulated_growth": {"about": "Simulated every 25 °C. Growth is the metal's atoms a nm² in the last cycle, and counts from 0.15. It's unlimited, as in chemical vapour deposition, if it's over 30 or if a dose of the precursor by itself still deposits over a quarter as much after 200 to 1,900 s of it, on the shared steps, which lack any traps or routes that this cycle's add. That deposit may then still be changing, by tenfold or more. What one reactant deposits otherwise is named at about that share, and etching is a net loss of the metal. Such rates assume an endless supply of gas. Self-limited growth needn't be saturated, since the cycle may clear the residues that stop a reactant by itself. A window is where growth is self-limited, the metal's share of the deposit is within 9 at.% of the film's, the precursor doesn't go on depositing with its residues, and no foreign solid is named. One is named only if it's favoured at the end of every dose (in unlimited growth, of the precursor's), among the elements and the incomplete set of compounds, nearly all binary, that were calculated. The face also has to hold over one atom a nm² of each of its foreign elements, even if only in whole ligands, so a solid may be favoured within a window too. Of several, the one that gains most for each of its atoms is named, though another may be more stable. Where the cycles swing, and no solid passes that test in all of them, one that passes it in over half of them is named. All four functionals put every checked deposition from a halide, a carbonyl or RuO4 too far uphill, by about half of its enthalpy's mean size, so a lack of growth, or etching, may be false even where they agree.", "doubt": "With O2 or O3 alone, all 12 checked published processes of Co, Cu, Ni and W gave oxides, which can't grow in these cycles, so the growth of metallic W is probably false. The precursor's carbon has no sink in the model's main runs, so any that stays shuts the face, and limits the growth by assumption. A lack of deposition by the precursor alone, or a window's upper end, is therefore no sign that it's stable. In the other limit, if its carbon can also become graphite with no barrier, which may be too easy, the precursor alone first goes on depositing at 100 °C in rev-vdW-DF2. Only bare C atoms and chains become graphite, so any other fragments can jam the face, and delay that by over 100 K. At 125 °C in r²SCAN+rVV10 the cycles don't settle, but swing, and their mean is given. Such swings need the model's uniform layer, and may not be real. Near or below the simulated amounts of O*, DFT's layers rebuild the face or react, so their saturation is unsure, and a real face may go on reacting. Whether rev-vdW-DF2 has a window rests on which adsorbates are assumed to crowd each other.", "rev-vdW-DF2": {"outcomes": {"50 to 75 °C": "no growth of W, with solid W17O47 favoured", "100 to 175 °C": "self-limited growth, with solid W17O47 favoured", "200 to 650 °C": "self-limited growth"}, "°C": [100, 150, 200, 250, 300, 350, 400], "W in a cycle": [2.8, 2.8, 2.7, 2.6, 2.7, 2.8, 2.8], "W from the precursor alone, with no sink for its carbon": [0, 0, 0, 0, 0, 0, 0], "W from the precursor alone, if its residues can form solids, and its carbon graphite, with no barrier": [0.99, 6.3, 6.4, 5.9, 5.5, 5.4, 5.5], "C left in broken ligands by its first dose": [14, 14, 13, 13, 14, 14, 14], "at_75_°C_where_the_cycles_give_no_growth": {"left_on_each_nm2": {"O*": 20, "H*": 11, "CHCHO*": 5.3, "CHCO*": 0.33}}}, "r²SCAN+rVV10": {"outcomes": {"50 °C": "self-limited growth, with solid W17O47 favoured", "75 °C": "no growth of W, with solid W17O47 favoured", "100 °C": "no growth of W, with solid WO3 favoured", "125 to 225 °C": "self-limited growth, with solid W17O47 favoured", "250 °C": "self-limited growth, with solid WO2 favoured", "275 to 650 °C": "self-limited growth"}, "°C": [100, 150, 200, 250, 300, 350, 400], "W in a cycle": [0, 2.8, 2.7, 2.8, 2.8, 2.8, 2.8], "W from the precursor alone, with no sink for its carbon": [0, 0, 0, 0, 0, 0, 0], "W from the precursor alone, if its residues can form solids, and its carbon graphite, with no barrier": [0.026, 2.0, 8.6, 8.2, 7.7, 7.4, 7.4], "where_the_layer_swings_from_cycle_to_cycle_so_that_the_last_ones'_mean_is_given": "125 °C", "C left in broken ligands by its first dose": [14, 14, 14, 14, 14, 14, 14]}, "optB88-vdW": {"outcomes": {"50 to 250 °C": "self-limited growth, with solid W17O47 favoured", "275 to 650 °C": "self-limited growth"}, "°C": [100, 150, 200, 250, 300, 350, 400], "W in a cycle": [2.6, 2.8, 2.7, 2.6, 2.7, 2.8, 2.8], "W from the precursor alone, with no sink for its carbon": [0, 0, 0, 0, 0, 0, 0], "W from the precursor alone, if its residues can form solids, and its carbon graphite, with no barrier": [0.73, 4.9, 5.8, 5.2, 4.7, 4.4, 4.3], "C left in broken ligands by its first dose": [13, 14, 13, 13, 14, 14, 14]}, "RPBE": {"outcomes": {"50 to 150 °C": "no growth of W, with solid WO3 favoured", "175 °C": "no growth of W, with solid W17O47 favoured", "200 °C": "no growth of W, with solid WO3 favoured", "225 °C": "no growth of W, with solid W17O47 favoured", "250 °C": "no growth of W, with solid WO3 favoured", "275 °C": "no growth of W, with solid W17O47 favoured", "300 to 325 °C": "no growth of W, with solid WO3 favoured", "350 to 500 °C": "no growth of W, with solid W17O47 favoured", "525 to 650 °C": "no growth of W"}, "°C": [100, 150, 200, 250, 300, 350, 400], "W in a cycle": [0, 0, 0, 0, 0, 0, 0], "W from the precursor alone, with no sink for its carbon": [0, 0, 0, 0, 0, 0, 0], "W from the precursor alone, if its residues can form solids, and its carbon graphite, with no barrier": [0, 0, 0, 0, 0, 0, 0], "C left in broken ligands by its first dose": [0, 0, 0, 0, 0, 0, 0.0089], "at_400_°C_where_the_cycles_give_no_growth": {"left_on_each_nm2": {"O*": 14}, "most_limiting_step": "W(CH3)6* → W(CH3)5* + CH3*, in the dose and purge of W(CH3)6. Its barrier on the bare face is 0.17 eV. Made ten times faster both ways, it raises the growth a few cycles later from 0.0015 to 0.014, the most of 22 tried that pile up no residue. Over the last 20 of 200 more cycles the mean growth is 0.014 with that haste, and 0.0015 without."}}, "rev-vdW-DF2, if every adsorbate crowds every other": {"50 to 150 °C": "no growth of W, with solid W17O47 favoured", "175 °C": "no growth of W, with solid C favoured", "200 to 650 °C": "no growth of W, with solid W17O47 favoured"}}, "one_simulated_cycle": {"about": "Cycle 3 of rev-vdW-DF2's simulation at 300 °C, on each nm². Only the largest amounts are given.", "doses": [{"dose": "W(CH3)6", "gases_given_off_less_taken_up": {"H2(g)": 25, "W(CH3)6(g)": -2.7, "CO2(g)": 2.7, "CO(g)": 0.014, "CH4(g)": 0.01}, "left_after_its_purge": {"O*": 14, "C2*": 6.6, "C*": 0.56}}, {"dose": "O3", "gases_given_off_less_taken_up": {"O2(g)": 24000000, "O3(g)": -16000000, "CO2(g)": 14}, "left_after_its_purge": {"O*": 19}}]}, "simulated_window_up_to_400_°C": {"rev-vdW-DF2": "200 to 400 °C", "r²SCAN+rVV10": "275 to 400 °C", "optB88-vdW": "275 to 400 °C", "RPBE": "none", "agreement": "The functionals disagree on whether there is one.", "rev-vdW-DF2, if every adsorbate crowds every other": "none", "what the precursor's own deposition leaves of each window if its carbon can also become graphite with no barrier": {"rev-vdW-DF2": "none", "r²SCAN+rVV10": "none", "optB88-vdW": "none"}, "caveat": "Within rev-vdW-DF2's window, a long dose of the precursor by itself favours solid C. It might go on decomposing on that solid, which the model can't show, so a real window may end far lower.", "solids_within_a_cycle": "At 300 °C rev-vdW-DF2 favours solid C after W(CH3)6, by 0.58 eV an atom; and W17O47 after O3, by 1.88 eV an atom. The model keeps such atoms on top, for another dose to remove, so a real film may be less pure, or that solid.", "self-limited growth, without the window's other conditions": {"rev-vdW-DF2": "100 to 400 °C", "r²SCAN+rVV10": "50 and 125 to 400 °C", "optB88-vdW": "50 to 400 °C", "RPBE": "none"}}}